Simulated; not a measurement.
{"formula": "Nd2Zr2O7", "space_group": "Fd-3m", "property": "sound speeds, the Debye temperature, and rough estimates of the thermal conductivity", "method": {"name": "Christoffel's equation for sound, starting from the crystal as relaxed in r²SCAN+rVV10", "program": "dft", "run_in": "r²SCAN+rVV10", "by_quantity": ["Debye temperature, longitudinal speed of sound, transverse speed of sound: r²SCAN+rVV10, from the elastic constants"], "in_general": "The elastic constants, from strained cells in the ground state's own method, give the speeds and the Debye temperature. Cahill's model gives the conductivity of a glass, and Slack's formula a rough one for the crystal, with no scattering calculated and the anharmonicity guessed from Poisson's ratio. In our test on 51 measured crystals, with r²SCAN's elastic constants, Slack's was typically off by a factor of 2.6, either way. The ground state's own program gives the stresses. Our own scripts fit the elastic constants to them, and apply the published formulas.", "caveats": ["Our PAW files hold the 4f electrons of Nd in the core, as those of a trivalent ion, so its 4f moments and levels are left out unless a method treats that shell by name."]}, "values": {"longitudinal_sound_speed_of_a_polycrystal_in_km/s": 6.95, "shear_sound_speed_of_a_polycrystal_in_km/s": 3.87, "Debye_mean_of_the_sound_speeds_in_km/s": 4.31, "highest_sound_speed_in_any_direction_in_km/s": 6.97, "lowest_sound_speed_in_any_direction_in_km/s": 3.82, "acoustic_impedance_of_a_polycrystal_in_MRayl": 44.1, "Debye_temperature_from_the_elastic_constants_in_K": 535, "least_lattice_thermal_conductivity_at_300_K_by_Cahill's_model_in_W/(m_K)": 1.16, "lattice_thermal_conductivity_at_300_K_by_Slack's_formula_in_W/(m_K)": 9.9}, "structure": {"origin_choice": 2, "cell": {"a": 10.681}, "sites": [["Nd", "16c", 0, 0, 0], ["Zr", "16d", 0.5, 0.5, 0.5], ["O", "8a", 0.125, 0.125, 0.125], ["O", "48f", 0.4153, 0.125, 0.125]], "relaxed_in": "r²SCAN+rVV10", "starting_structure": "a measured one from the Crystallography Open Database"}, "notes_on_the_results": {"notes": ["Sound, from the elastic constants by the DFT code's r²SCAN+rVV10: in a polycrystal 6.95 km/s lengthwise and 3.87 in shear, from a bulk modulus of 179 GPa, a shear modulus of 95.3 GPa and a density of 6.35 g/cm³. Its acoustic impedance is 44.1 MRayl.", "The three waves' speeds in km/s are 6.91, 3.91 and 3.91 along a. Over all directions they range from 3.82 to 6.97.", "Debye temperature: 535 K, from a mean speed of 4.31 km/s, which is over the single crystal's directions and weights the slowest waves most.", "Cahill's model gives 1.16 W/(m K) at 300 K for the conductivity that its lattice would have as a glass, which is roughly the least that it could have.", "Slack's formula gives 9.9 W/(m K) at 300 K, for 22 atoms in the primitive cell and a Grüneisen parameter of 1.62, which is only guessed from Poisson's ratio, 0.27. No scattering of phonons was calculated."]}, "run_times": {"this_calculation": ["r²SCAN+rVV10 relaxation in a fixed cell for the elastic constants, 2 runs (22 atoms, 4×4×4 k-mesh, 3 steps): 12 s each on 16 vCPUs (AMD EPYC)."]}}